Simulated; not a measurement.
{"formula": "Pa3Hg", "space_group": "P4/mmm", "property": "relaxed structure and formation energy", "method": {"name": "r²SCAN", "program": "dft", "known_error": "On compounds of Pa to Cm in our tests, with or without rVV10, it missed over 50 measured formation enthalpies by 0.07 to 0.08 eV per atom and 147 volumes by 2.2% on average. Its competing phases and elements may have used any of our builds. Put on one zero, their energies agreed within 0.13 meV per atom in nine of ten, but about one magnetic run in fifty ended in another state."}, "notes": ["A learned potential took the relaxation's first steps, and DFT finished it. No distortion of lower symmetry was looked for, except any that an order of spins or orbitals brings, so the crystal may be unstable against one.", "The values with spin–orbit coupling rest on a further run, with no atom moved. All the others leave it out. With Pa to Cm we haven't tested the coupling's effect on the formation energy against measurement, and it can differ much between functionals and between programs.", "The hull is built from a list of measured and predicted phases of these elements, in the same method. Most of those were relaxed by a learned potential and then loosely by DFT, which in a few left the potential's cell as it was.", "In our tests the cohesive energies of Th to Cm missed by up to 1 eV per atom.", "The states at the Fermi level are averaged over about 0.1 eV.", "A label such as Pa1 counts that element's sites, in the structure's order.", "Few compounds of Pa have been made, so a missing competing phase is likelier than usual.", "Protactinium has no stable isotope, so this crystal is radioactive.", "DFT can miss strong correlation in the 5f bands of protactinium, so the real states at the Fermi level may be quite different."], "values": {"formation_energy_eV_per_atom": -0.031, "energy_above_hull_meV_per_atom": 0, "cohesive_energy_eV_per_atom": 4.93, "band_gap_eV": 0.0, "states_at_fermi_level_per_eV_per_atom": 1.69, "unenhanced_sommerfeld_coefficient_mJ_per_K2_per_mol_of_atoms": 3.99, "density_g_per_cm3": 15.32, "volume_Å3_per_atom": 24.22, "magnetic_order": "none", "formation_energy_with_spin_orbit_eV_per_atom": -0.06, "band_gap_with_spin_orbit_eV": 0.0, "states_at_fermi_level_with_spin_orbit_per_eV_per_atom": 1.66, "dimensions_of_bonding": 3, "is_polar": false, "nearest_neighbours_Å": {"Pa–Hg": 3.18, "Pa–Pa": 3.18}, "neighbours": {"Pa1": "10 Pa (8 at 3.18 and 2 at 3.22 Å)", "Pa2": "10 Pa (4 at 3.18, 2 at 3.22 and 4 at 3.88 Å) and 4 Hg at 3.18 Å", "Hg": "8 Pa at 3.18 Å and 2 Hg at 3.22 Å"}, "lowest_mixture_of_other_formulas": [{"formula": "Pa", "share_of_atoms": 0.625}, {"formula": "PaHg2", "space_group": "P6/mmm", "share_of_atoms": 0.375, "formation_energy_eV_per_atom": -0.075, "structure_is_by_analogy": true}], "energy_above_that_mixture_meV_per_atom": -3}, "structure": {"cell": {"a": 5.489, "c": 3.215}, "sites": [["Pa", "1a", 0, 0, 0], ["Pa", "2e", 0, 0.5, 0.5], ["Hg", "1c", 0.5, 0.5, 0]], "relaxed_in": "r²SCAN", "before_relaxation": {"source": "a calculated one from the Alexandria database", "space_group": "P4/mmm", "cell": {"a": 5.506, "c": 3.238}, "sites": [["Pa", "1a", 0, 0, 0], ["Pa", "2e", 0, 0.5, 0.5], ["Hg", "1c", 0.5, 0.5, 0]]}}, "notes_on_the_results": {"notes": ["The formation energy is relative to tetragonal Pa and solid Hg.", "Learned potentials relaxed some other structures of this formula and put them higher, and DFT didn't calculate them. The nearest is in space group Pm-3m, and is estimated to lie about 135 meV per atom higher.", "The relaxed crystal is itself among the listed phases, one from Alexandria.", "No lower state came from starting with parallel or opposed spins."]}, "run_times": {"relaxation_and_ground_state": ["The learned potential PET-MAD, first guess at the structure, which DFT may not use (4 atoms): 21 s on 4 vCPUs (Intel Xeon).", "r²SCAN single point, 11 runs: from 9 s (4 atoms, 384 k-points, light settings) to 42 s (8 atoms, 192 k-points, spin-polarised, light settings) on 4 vCPUs (Intel Xeon), summing to 4.0 min.", "r²SCAN relaxation (4 atoms, 384 k-points, 6 steps): 19 s on 4 vCPUs (Intel Xeon).", "r²SCAN relaxation (4 atoms, 2,156 k-points, 6 steps): 19 s on 16 vCPUs (Intel Xeon).", "r²SCAN single point with band energies (4 atoms, 432 k-points, bands at 228 k-points): 16 s on 4 vCPUs (Intel Xeon).", "r²SCAN single point with density of states (4 atoms, 1,458 k-points): 22 s on 4 vCPUs (Intel Xeon).", "r²SCAN+SOC single point with density of states (4 atoms, 1,458 k-points): 25 s on 16 vCPUs (Intel Xeon).", "Together these used 33 vCPU-minutes."]}}